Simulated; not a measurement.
{"formula": "Na4CoO4", "space_group": "P-1", "property": "relaxed structure and formation energy", "method": {"name": "r²SCAN+U (U = 2.3 eV on Co)", "program": "dft", "known_error": "On oxides and halides with a U in our tests, it missed measured formation enthalpies by 0.03 eV per atom and volumes by 1% on average. Its competing phases and elements may have used any of our builds. Put on one zero, their energies agreed within 0.13 meV per atom in nine of ten, but about one magnetic run in fifty ended in another state."}, "notes": ["A learned potential took the relaxation's first steps, and DFT finished it. No distortion of lower symmetry was looked for, except any that an order of spins or orbitals brings, so the crystal may be unstable against one.", "The hull is built from a list of measured and predicted phases of these elements, in the same method. Most of those were relaxed by a learned potential and then loosely by DFT, which in a few left the potential's cell as it was.", "The energies of the metals with a U, and of O₂, F₂ and Cl₂, each have a shift that is fitted to measured formation enthalpies.", "A label such as Na1 counts that element's sites, in the structure's order.", "The formation energy is relative to bcc Na, Co's fitted energy and O₂'s fitted energy.", "Its gap is called direct or indirect in the zone of the magnetic cell, which is twice as large as the crystal's primitive cell and folds its bands.", "In our tests on oxides, the gap in r²SCAN with a U missed measured ones by 0.5 eV on average, and was about as often too wide as too narrow.", "r²SCAN+U can choose the wrong magnetic order, or give one to a crystal that really has none."], "structure": {"cell": {"a": 5.656, "b": 5.673, "c": 8.595, "alpha": 71.4, "beta": 80.84, "gamma": 68.28}, "sites": [["Na", "2i", 0.2318, 0.4789, 0.0698], ["Na", "2i", 0.2488, 0.2382, 0.4863], ["Na", "2i", 0.244, 0.6002, 0.6802], ["Na", "2i", 0.2582, 0.0516, 0.8971], ["Co", "2i", 0.2199, 0.843, 0.2543], ["O", "2i", 0.0223, 0.1664, 0.1386], ["O", "2i", 0.0265, 0.6337, 0.3041], ["O", "2i", 0.3539, 0.8458, 0.4279], ["O", "2i", 0.4757, 0.7061, 0.1174]], "relaxed_in": "r²SCAN+U (U = 2.3 eV on Co)", "before_relaxation": {"source": "a calculated one from the Open Quantum Materials Database", "space_group": "P-1", "cell": {"a": 5.644, "b": 5.663, "c": 8.565, "alpha": 71.46, "beta": 80.61, "gamma": 68.17}, "sites": [["Na", "2i", 0.2308, 0.4785, 0.071], ["Na", "2i", 0.2473, 0.2369, 0.484], ["Na", "2i", 0.249, 0.5968, 0.6784], ["Na", "2i", 0.2609, 0.0489, 0.8946], ["Co", "2i", 0.2197, 0.8439, 0.2544], ["O", "2i", 0.0201, 0.1684, 0.1401], ["O", "2i", 0.0257, 0.6339, 0.305], ["O", "2i", 0.3587, 0.8438, 0.4274], ["O", "2i", 0.4764, 0.7059, 0.1161]]}}, "values": {"formation_energy_eV_per_atom": -1.495, "energy_above_hull_meV_per_atom": 0, "band_gap_eV": 1.95, "gap_is_direct": true, "least_direct_gap_eV": 1.95, "density_g_per_cm3": 2.94, "volume_Å3_per_atom": 13.48, "magnetic_order": "antiferromagnetic", "kind_of_order_is_decided_in_this_method": true, "net_moment_μB_per_formula_unit": 0.0, "dimensions_of_bonding": 3, "is_polar": false, "nearest_neighbours_Å": {"Co–O": 1.79, "Na–O": 2.28}, "neighbours": {"Na1 and Na4": "5 O at 2.32 to 2.45 Å [distorted NaO₅ square pyramid]", "Na2": "4 O at 2.28 to 2.32 Å [NaO₄, with angles of 89 to 126°]", "Na3": "5 O (4 at 2.31 to 2.35 and 1 at 3.00 Å) [2 more O at 3.56 to 3.67 Å]", "Co": "4 O (1 at 1.79 and 3 at 1.81 Å) [CoO₄ tetrahedron, angles 105 to 114°]", "O1, O2 and O4": "1 Co at 1.81 Å and 5 Na at 2.30 to 2.45 Å", "O3": "1 Co at 1.79 Å and 4 Na (1 at 2.28, 2 at 2.31 and 1 at 3.00 Å)"}, "shortest_distances_of_other_pairs_Å": {"Na–Co": 2.92, "Na–Na": 2.95}, "lowest_mixture_of_other_formulas": [{"formula": "Na3CoO3", "space_group": "P-1", "share_of_atoms": 0.778, "formation_energy_eV_per_atom": -1.502, "structure_is_from": "the Materials Project"}, {"formula": "Na2O2", "space_group": "P-62m", "share_of_atoms": 0.222, "formation_energy_eV_per_atom": -1.27, "structure_is_from": "the Materials Project"}], "energy_above_that_mixture_meV_per_atom": -45}, "measured": ["Measured: density 2.87 g/cm³ (triclinic, directly measured, not X-ray density)."], "notes_on_the_results": {"notes": ["Through its 4 to 5 O, each Na shares edges with 3 to 7 Na and 0 to 2 Co, and corners with 6 to 8 Na (Na–O–Na 81 to 169°) and 1 to 4 Co. Through its 4 O, Co shares edges with 4 Na, and corners with 11 Na.", "Learned potentials relaxed some other structures of this formula and put them higher, and DFT didn't calculate them. The nearest are in space groups I4/m and P1, and are estimated to lie about 75 and 85 meV per atom higher.", "The relaxed crystal is itself among the listed phases, one built by analogy with a form of Na₄FeO₄.", "Occupations of the d shells' natural orbitals, out of 1 for each spin, with U = 2.3 eV on Co: Co, majority 1.00 × 2, 0.99 × 3 and minority 0.44 × 2, 0.42, 0.31, 0.30."]}, "run_times": {"relaxation_and_ground_state": ["The learned potential PET-OMat, first guess at the structure, which DFT may not use (18 atoms): 11 s on 4 vCPUs (AMD EPYC).", "r²SCAN+U single point, 24 runs (spin-polarised): from 7 s (18 atoms, 40 k-points, light settings) to 33 s (36 atoms, 84 k-points) on 16 vCPUs (AMD EPYC), summing to 4.9 min.", "r²SCAN+U single point (18 atoms, 40 k-points, light settings): 12 s on 4 vCPUs (AMD EPYC).", "r²SCAN+U relaxation (18 atoms, 40 k-points, spin-polarised, 5 steps): 17 s on 16 vCPUs (AMD EPYC).", "r²SCAN+U single point with band energies, 2 runs (36 atoms, 84 k-points, spin-polarised): 41 s (bands at 17 k-points) and 88 s (bands at 113 k-points) on 16 vCPUs (AMD EPYC).", "Together these used 2.0 vCPU-hours."]}}